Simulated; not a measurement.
{"formula": "AuIn2", "space_group": "C2/m", "property": "relaxed structure and formation energy", "method": {"name": "r²SCAN", "program": "our DFT code", "known_error": "On alloys and other crystals with few anions or none in our tests, it missed measured formation enthalpies by 0.05 eV per atom and volumes by 1.5% on average. Its competing phases and elements may have used any of our builds. Put on one zero, their energies agreed within 0.13 meV per atom in nine of ten, but about one magnetic run in fifty ended in another state."}, "notes": ["A learned potential took the relaxation's first steps, and DFT finished it. No distortion of lower symmetry was looked for, except any that an order of spins or orbitals brings, so the crystal may be unstable against one.", "The values with spin–orbit coupling rest on a further run, with no atom moved. All the others leave it out. In our tests on six compounds, our DFT code and VASP differed by 0.01 eV per atom on average in the coupling's effect on the formation energy.", "The hull is built from a list of measured and predicted phases of these elements, in the same method. Most of those were relaxed by a learned potential and then loosely by DFT, which in a few left the potential's cell as it was.", "In our tests the cohesive energies of 22 transition metals missed by 0.4 eV per atom on average, and a compound carries its elements' errors in proportion.", "The states at the Fermi level are averaged over about 0.1 eV.", "A label such as In1 counts that element's sites, in the structure's order.", "The formation energy is relative to fcc Au and tetragonal In."], "structure": {"cell": {"a": 9.816, "b": 4.121, "c": 8.02, "beta": 121.69}, "sites": [["Au", "4i", 0.1518, 0, 0.1874], ["In", "4i", 0.163, 0, 0.5576], ["In", "4i", 0.4091, 0, 0.1188]], "relaxed_in": "r²SCAN", "before_relaxation": {"source": "a calculated one from the Alexandria database", "space_group": "C2/m", "cell": {"a": 9.995, "b": 4.159, "c": 8.133, "beta": 121.94}, "sites": [["Au", "4i", 0.1504, 0, 0.1868], ["In", "4i", 0.163, 0, 0.5591], ["In", "4i", 0.4105, 0, 0.1231]]}}, "values": {"formation_energy_eV_per_atom": -0.225, "energy_above_hull_meV_per_atom": 87, "cohesive_energy_eV_per_atom": 2.97, "band_gap_eV": 0.0, "states_at_fermi_level_per_eV_per_atom": 0.31, "unenhanced_sommerfeld_coefficient_mJ_per_K2_per_mol_of_atoms": 0.74, "density_g_per_cm3": 10.26, "volume_Å3_per_atom": 23.0, "magnetic_order": "none", "formation_energy_with_spin_orbit_eV_per_atom": -0.236, "band_gap_with_spin_orbit_eV": 0.0, "states_at_fermi_level_with_spin_orbit_per_eV_per_atom": 0.31, "dimensions_of_bonding": 3, "is_polar": false, "nearest_neighbours_Å": {"Au–In": 2.8}, "neighbours": {"Au": "8 In at 2.80 to 3.02 Å and 1 Au at 2.92 Å", "In1": "3 Au (2 at 2.80 and 1 at 2.91 Å) and 8 In (3 at 2.83 to 3.11 and 5 at 3.60 to 3.69 Å)", "In2": "5 Au (1 at 2.85, 2 at 2.97 and 2 at 3.02 Å) and 8 In at 3.22 to 3.69 Å"}, "lowest_mixture_of_other_formulas": [{"formula": "Au2In3", "space_group": "P6_3/mmc", "share_of_atoms": 0.667, "formation_energy_eV_per_atom": -0.297, "structure_is_from": "Alexandria"}, {"formula": "AuIn4", "space_group": "Ccce", "share_of_atoms": 0.333, "formation_energy_eV_per_atom": -0.163, "structure_is_from": "Alexandria"}], "energy_above_that_mixture_meV_per_atom": 27}, "measured": ["Measured on AuIn2 (Fm-3m): Sommerfeld coefficient 1.05 mJ/(K²·mol of atoms).", "Measured on In2Au (Fm-3m): band gap 0 eV (a metal, no gap).", "Measured on AuIn2 (Fm-3m): band gap 0 eV (a metal, no gap).", "Measured on AuIn2 (Fm-3m): density 10.3 g/cm³.", "Measured on AuIn2 (Fm-3m): formation enthalpy -18 kcal/mol, or -0.26 eV/atom (298.15 K).", "Measured on AuIn2 (Fm-3m): formation enthalpy -18 kcal/mol (298.15 K).", "Measured on In2Au (Fm-3m): volume 22.91 Å³/atom (diffraction)."], "notes_on_the_results": {"notes": ["The crystal lies 87 meV per atom above another structure of this formula, a measured one (COD 9009001) in space group Fm-3m. That structure has a formation energy of −0.312 eV per atom and 23.7 Å³ per atom, and is listed with 3 atoms in its primitive cell. On its own mesh of k-points, that structure's gap is zero in r²SCAN.", "No lower state came from starting with parallel spins."]}, "run_times": {"relaxation_and_ground_state": ["The learned potential PET-MAD, first guess at the structure, which DFT may not use (6 atoms): 20 s on 4 vCPUs (AMD EPYC).", "Our DFT code, r²SCAN single point, 5 runs (6 atoms): from 11 s (240 k-points, light settings) to 35 s (240 k-points, spin-polarised, light settings) on 4 vCPUs (Intel Xeon), summing to 1.7 min.", "Our DFT code, r²SCAN relaxation, 2 runs (6 atoms, 5 steps): 10 s (288 k-points) and 17 s (720 k-points) on 16 vCPUs (Intel Xeon).", "Our DFT code, r²SCAN single point with band energies (6 atoms, 320 k-points, bands at 432 k-points): 15 s on 16 vCPUs (Intel Xeon).", "Our DFT code, r²SCAN single point with density of states (6 atoms, 196 k-points, 1,568-point k-mesh for the density of states): 14 s on 16 vCPUs (Intel Xeon).", "Our DFT code, r²SCAN+SOC single point with density of states (6 atoms, 196 k-points, 1,568-point k-mesh for the density of states): 40 s on 16 vCPUs (Intel Xeon).", "Together these used 34 vCPU-minutes."]}}